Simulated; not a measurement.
{"formula": "CuNbO3", "space_group": "P2_1/c", "property": "orbital make-up of the electronic states", "method": {"name": "r²SCAN, with Löwdin's projections of the states", "program": "our DFT code", "known_error": "In our tests on 61 crystals, our DFT code and VASP agreed within 0.05 eV on a centre and 1 point on a share nine times in ten, but another choice of orbitals often changes a share by 10 to 60% of itself, and typically moves a centre by 0.1 eV, or by 0.3 for an early metal's d and 0.7 for a metal's p."}, "notes": ["Our DFT code projects the states on free atoms' orbitals, made orthogonal by Löwdin's method, and our own script averages over energy, so counts and shares are approximate.", "A shell's centre is the mean energy of the middle 80% of its filled states, over all its element's atoms, and its marks are the means around their 10% and 90% points. Its count includes its share of the bonds, so a formally empty shell has one too.", "What a shell has below the lowest energy that is counted, as in the 2s bands of N, O and F, is left out, so its count can be short.", "Energies are from the valence-band top, and states are counted down to −12 eV. A shell may have gaps between its marks, so its centre is a mean and needn't be a level. Weight in a distant band can pull a mark far out, and the centre too.", "The shares of the highest filled and the lowest empty state are means over any states that are degenerate with them. Those within 0.3 eV can differ, since a flatter band nearby can outweigh that state.", "The rest of the states lies in shells that aren't named, such as most elements' outer s, or in no orbital, as between the atoms. Most metals' empty p shells aren't projected on, so their neighbours' counts and shares take in part of that weight.", "The remaining notes are on the crystal's structure and ground state.", "A real form can lie above another if it is made at high pressure or temperature. DFT can also misrank two forms, as r²SCAN puts rutile above anatase, and hcp Co above bcc.", "r²SCAN binds monovalent Cu in oxides too weakly against divalent Cu and the metal, by about 0.1 eV for each Cu atom in our test against measurement. So it makes Cu₂O unstable against CuO and Cu, though the real one is stable.", "r²SCAN puts Cu's and Ag's filled d levels too high, so such a compound's gap is typically 0.8 to 1.5 eV too narrow, and can close."], "caution": "The crystal's structure or ground state is in some doubt; see the notes after the results.", "values": {"filled_shells": {"Cu 3d": {"electrons_per_atom": 9.7, "centre_eV": -0.87, "lower_mark_eV": -3.1, "upper_mark_eV": -0.3}, "Nb 4d": {"electrons_per_atom": 2.6, "centre_eV": -5.67, "lower_mark_eV": -7.3, "upper_mark_eV": -1.5}, "O 2p": {"electrons_per_atom": 4.9, "centre_eV": -4.87, "lower_mark_eV": -7.0, "upper_mark_eV": -2.5}}, "shares_within_0.3_eV_of_the_valence_band_top_percent": {"Cu 3d": 75, "O 2p": 20, "Nb 4d": 3, "the rest": 2}, "shares_within_0.3_eV_of_the_conduction_band_bottom_percent": {"Nb 4d": 85, "O 2p": 9, "Cu 3d": 4, "the rest": 2}, "shares_of_the_highest_filled_state_percent": {"Cu 3d": 73, "O 2p": 24, "Nb 4d": 1, "the rest": 2}, "shares_of_the_lowest_empty_state_percent": {"Nb 4d": 87, "O 2p": 8, "Cu 3d": 3, "the rest": 1}}, "structure": {"cell": {"a": 5.65, "b": 5.115, "c": 7.685, "beta": 95.35}, "sites": [["Cu", "4e", 0.2403, 0.2303, 0.0025], ["Nb", "4e", 0.2584, 0.7321, 0.2815], ["O", "4e", 0.0527, 0.0646, 0.8079], ["O", "4e", 0.247, 0.6215, 0.0056], ["O", "4e", 0.437, 0.0549, 0.1917]], "relaxed_in": "r²SCAN", "starting_structure": "a measured one from the Crystallography Open Database"}, "ground_state": {"method": "r²SCAN", "program": "our DFT code", "energy_above_hull_meV_per_atom": 73, "magnetic_order": "none"}, "notes_on_the_results": {"notes": ["The remaining notes are on the crystal's structure and ground state.", "The crystal's relaxation began in space group Pc with 20 atoms in the primitive cell, and ended within 0.03 Å of the higher symmetry of space group P2_1/c.", "Another structure of this formula, a measured one (COD 1530352) in space group C2/m, lies 41 meV per atom below the crystal."]}, "run_times": {"this_property": ["Our DFT code, r²SCAN single point with density of states (20 atoms, 120 k-points, 880-point k-mesh for the density of states): 40 s on 16 vCPUs (AMD EPYC)."]}}